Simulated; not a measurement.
{"formula": "Ba6Ti5OS15", "space_group": "C222_1", "property": "spin–orbit splittings at the band edges", "method": {"name": "r²SCAN with spin–orbit coupling", "program": "dft", "known_error": "In our tests on 11 semiconductors with no atom heavier than tellurium, r²SCAN's split-off energies were typically 5% under the measured ones (in Carrier and Wei, arXiv:cond-mat/0403409), while its gaps are usually too narrow, and its spin splittings have had only one test against measurement (Sakano et al., arXiv:1205.3005)."}, "notes": ["The bands, and so the gap, were made self-consistent with spin–orbit coupling, with no atom moved."], "values": {"r²SCAN_gap_without_the_coupling_eV": 0.92, "r²SCAN_gap_with_the_coupling_eV": 0.92, "valence_top_at": "Γ", "conduction_bottom_at": "Γ", "valence_spin_splitting_meV": 0, "valence_spin_splitting_coefficient_α_eV_Å": 0.09, "conduction_spin_splitting_meV": 0, "conduction_spin_splitting_coefficient_α_eV_Å": "under 0.05"}, "structure": {"cell": {"a": 6.742, "b": 15.74, "c": 23.926}, "sites": [["Ba", "8c", 0.1954, 0.1444, 0.0172], ["Ba", "8c", 0.2042, 0.3914, 0.836], ["Ba", "8c", 0.2179, 0.0986, 0.8223], ["Ti", "4a", 0.6715, 0, 0], ["Ti", "8c", 0.1915, 0.2431, 0.1955], ["Ti", "8c", 0.2346, 0.3713, 0.0948], ["O", "4b", 0, 0.2562, 0.25], ["S", "4b", 0, 0.7561, 0.25], ["S", "8c", 0.0253, 0.2615, 0.3837], ["S", "8c", 0.0469, 0.2365, 0.6096], ["S", "8c", 0.0509, 0.0139, 0.5726], ["S", "8c", 0.0497, 0.4832, 0.4264], ["S", "8c", 0.1986, 0.347, 0.994], ["S", "8c", 0.2082, 0.0993, 0.1966], ["S", "8c", 0.2125, 0.4118, 0.1911]], "relaxed_in": "r²SCAN", "starting_structure": "a calculated one from the Materials Project"}, "ground_state": {"method": "r²SCAN", "program": "dft", "energy_above_hull_meV_per_atom": 0, "magnetic_order": "none"}, "notes_on_the_results": {"notes": ["Without the coupling, neither edge is a threefold level that lies clear of the other bands, so no split-off energy is given.", "Spins at the valence edge: the band's two branches lie within 1 meV of each other. Near Γ they part by 2αk, with a linear coefficient α of 0.09 eV Å along [1 0 0] and next to nothing across it. The spins keep mostly to one axis, along [1 0 0]. Their component along it makes up 95% of their squared length, with each direction of k weighted by its splitting squared. Rashba's pattern makes up 0% of the spins' squared length, with the same weights.", "Spins at the conduction edge: the band's two branches lie within 1 meV of each other. Near Γ they have no splitting that is linear in k, or one with a coefficient under 0.05 eV Å. The fit gives about 0.007, which is too small to be resolved here.", "The remaining notes are on the crystal's structure and ground state.", "At its size, the gap in r²SCAN is typically 20 to 40% too narrow, by our tests, and can be under half the real one."]}, "run_times": {"this_property": ["r²SCAN+SOC single point with band energies (54 atoms, 16 k-points, with a search for the band edges over many further k-points): 11 min on 16 vCPUs (AMD EPYC)."]}}